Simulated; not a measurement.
{"formula": "KNaCuBr3", "space_group": "P2_1/m", "property": "relaxed structure and formation energy", "method": {"name": "r²SCAN+rVV10", "program": "dft"}, "notes": ["A learned potential took the relaxation's first steps, and DFT finished it. No distortion of lower symmetry was looked for, except any that an order of spins or orbitals brings, so the crystal may be unstable against one.", "The hull is built from a list of measured and predicted phases of these elements, in the same method. Most of those were relaxed by a learned potential and then loosely by DFT, which in a few left the potential's cell as it was.", "In our tests the cohesive energies of 22 transition metals missed by 0.4 eV per atom on average, and a compound carries its elements' errors in proportion.", "A label such as Br1 counts that element's sites, in the structure's order.", "The formation energy is relative to bcc K, bcc Na, fcc Cu and solid Br₂.", "Our list of phases has no other structure of this formula, so none was compared.", "r²SCAN binds monovalent Cu in halides too weakly against divalent Cu and the metal, by 0.3 to 0.5 eV for each Cu atom in our tests against measurement. So it makes the real CuCl, CuBr and CuI unstable, and halides with less Cu too stable.", "r²SCAN+rVV10 puts Cu's and Ag's filled d levels too high, so such a compound's gap is typically 1 to 2 eV too narrow, and can close."], "structure": {"cell": {"a": 8.984, "b": 4.104, "c": 9.295, "beta": 104.58}, "sites": [["K", "2e", 0.1924, 0.25, 0.2259], ["Na", "2e", 0.656, 0.25, 0.1402], ["Cu", "2e", 0.0659, 0.25, 0.5789], ["Br", "2e", 0.1033, 0.25, 0.8503], ["Br", "2e", 0.5536, 0.25, 0.8206], ["Br", "2e", 0.7875, 0.25, 0.4739]], "relaxed_in": "r²SCAN+rVV10", "before_relaxation": {"source": "a calculated one from the Alexandria database", "space_group": "P2_1/m", "cell": {"a": 9.191, "b": 4.2, "c": 9.67, "beta": 103.81}, "sites": [["K", "2e", 0.188, 0.25, 0.2179], ["Na", "2e", 0.6527, 0.25, 0.1433], ["Cu", "2e", 0.0664, 0.25, 0.5758], ["Br", "2e", 0.1044, 0.25, 0.8407], ["Br", "2e", 0.5616, 0.25, 0.8304], ["Br", "2e", 0.7924, 0.25, 0.4749]]}}, "values": {"formation_energy_eV_per_atom": -1.35, "energy_above_hull_meV_per_atom": 28, "cohesive_energy_eV_per_atom": 3.12, "band_gap_eV": 2.39, "gap_is_direct": true, "least_direct_gap_eV": 2.39, "density_g_per_cm3": 3.66, "volume_Å3_per_atom": 27.64, "magnetic_order": "none", "dimensions_of_bonding": 3, "is_polar": false, "nearest_neighbours_Å": {"Cu–Br": 2.45, "Na–Br": 2.87, "K–Br": 3.18}, "neighbours": {"K": "7 Br at 3.18 to 3.43 Å", "Na": "6 Br at 2.87 to 3.03 Å [NaBr₆ octahedron, angles 83 to 95°]", "Cu": "4 Br (1 at 2.45, 1 at 2.46 and 2 at 2.55 Å) and 2 Cu at 2.62 Å [CuBr₄ tetrahedron, angles 105 to 117°]", "Br1": "1 Cu at 2.46 Å, 2 Na at 2.97 Å and 3 K (2 at 3.29 and 1 at 3.38 Å)", "Br2": "3 Na (2 at 2.87 and 1 at 2.88 Å) and 2 K at 3.18 Å", "Br3": "3 Cu (1 at 2.45 and 2 at 2.55 Å), 1 Na at 3.03 Å and 2 K at 3.43 Å"}, "shortest_distances_of_other_pairs_Å": {"K–Cu": 3.73, "Na–Cu": 3.74, "Na–Na": 3.9}, "lowest_mixture_of_other_formulas": [{"formula": "KBr", "space_group": "Fm-3m", "share_of_atoms": 0.333, "formation_energy_eV_per_atom": -1.979, "structure_is_from": "the Materials Project"}, {"formula": "NaBr", "space_group": "Fm-3m", "share_of_atoms": 0.333, "formation_energy_eV_per_atom": -1.8, "structure_is_from": "the Materials Project"}, {"formula": "Cu3Br4", "space_group": "P-43m", "share_of_atoms": 0.292, "formation_energy_eV_per_atom": -0.405, "structure_is_from": "OQMD"}, {"formula": "Cu", "share_of_atoms": 0.042}], "energy_above_that_mixture_meV_per_atom": 28}, "notes_on_the_results": {"notes": ["Through its 6 Br, Na shares edges with 4 Na and 2 Cu, and a corner with 1 Cu. Through its 4 Br, Cu shares edges with 2 Na and 2 Cu, and corners with 1 Na and 2 Cu (Cu–Br–Cu 107°). That count leaves out K.", "No moments survive from a start with parallel spins.", "The band gap is direct, at Γ."], "on_the_method": {"known_error": "On compounds with a large volume per atom in our tests, it missed measured formation enthalpies by 0.06 eV per atom and volumes by 1.7% on average. Its competing phases and elements may have used any of our builds. Put on one zero, their energies agreed within 0.13 meV per atom in nine of ten, but about one magnetic run in fifty ended in another state."}}, "run_times": {"relaxation_and_ground_state": ["The learned potential PET-MAD, first guess at the structure, which DFT may not use (12 atoms): 13 s on 4 vCPUs (Intel Xeon).", "r²SCAN+rVV10 single point (12 atoms, 24 k-points, spin-polarised): 20 s on 4 vCPUs (Intel Xeon).", "r²SCAN+rVV10 single point (12 atoms, 120 k-points): 14 s on 16 vCPUs (Intel Xeon).", "r²SCAN+rVV10 relaxation (12 atoms, 24 k-points, 6 steps): 11 s on 16 vCPUs (Intel Xeon).", "r²SCAN+rVV10 single point with band energies (12 atoms, 30 k-points, bands at 84 k-points): 16 s on 16 vCPUs (Intel Xeon).", "r²SCAN+rVV10 single point with band energies (12 atoms, 30 k-points, bands at 12 k-points): 18 s on 4 vCPUs (Intel Xeon).", "Together these used 14 vCPU-minutes."]}}